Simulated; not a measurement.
{"formula": "Ba8RhAu2Sb", "space_group": "P2/m", "property": "relaxed structure and formation energy", "method": {"name": "r²SCAN", "program": "dft", "known_error": "On alloys and other crystals with few anions or none in our tests, it missed measured formation enthalpies by 0.05 eV per atom and volumes by 1.5% on average. Its competing phases and elements may have used any of our builds. Put on one zero, their energies agreed within 0.13 meV per atom in nine of ten, but about one magnetic run in fifty ended in another state."}, "notes": ["DFT took every step of the relaxation. No distortion of lower symmetry was looked for, except any that an order of spins or orbitals brings, so the crystal may be unstable against one.", "The values with spin–orbit coupling rest on a further run, with no atom moved. All the others leave it out.", "The hull is built from a list of measured and predicted phases of these elements, in the same method. Most of those were relaxed by a learned potential and then loosely by DFT, which in a few left the potential's cell as it was.", "In our tests the cohesive energies of 22 transition metals missed by 0.4 eV per atom on average, and a compound carries its elements' errors in proportion.", "The states at the Fermi level are averaged over about 0.1 eV.", "A label such as Ba1 counts that element's sites, in the structure's order.", "The formation energy is relative to bcc Ba, fcc Rh, fcc Au and rhombohedral Sb.", "Our list of phases has no other structure of this formula, so none was compared."], "caution": "Some of these results are doubtful; see the notes after them.", "values": {"formation_energy_eV_per_atom": -0.565, "energy_above_hull_meV_per_atom": 70, "cohesive_energy_eV_per_atom": 3.16, "band_gap_eV": 0.0, "states_at_fermi_level_per_eV_per_atom": 0.6, "unenhanced_sommerfeld_coefficient_mJ_per_K2_per_mol_of_atoms": 1.43, "density_g_per_cm3": 4.85, "volume_Å3_per_atom": 49.04, "magnetic_order": "none", "formation_energy_with_spin_orbit_eV_per_atom": -0.562, "band_gap_with_spin_orbit_eV": 0.0, "states_at_fermi_level_with_spin_orbit_per_eV_per_atom": 0.62, "dimensions_of_bonding": 3, "is_polar": false, "nearest_neighbours_Å": {"Ba–Rh": 3.05, "Ba–Au": 3.29, "Ba–Sb": 3.38}, "neighbours": {"Ba1": "1 Rh at 3.17 Å and 2 Au at 3.35 Å", "Ba2": "2 Au at 3.29 Å and 1 Sb at 3.38 Å", "Ba3": "1 Rh at 3.05 Å, 1 Au at 3.37 Å and 1 Sb at 3.44 Å", "Rh": "6 Ba (4 at 3.05 and 2 at 3.17 Å) [octahedron]", "Au": "6 Ba (2 at 3.29, 2 at 3.35 and 2 at 3.37 Å) [octahedron, angles 82 to 95°]", "Sb": "6 Ba (2 at 3.38 and 4 at 3.44 Å) [octahedron, angles 77 to 103°]"}, "lowest_mixture_of_other_formulas": [{"formula": "Ba6RhAu2", "space_group": "P2_1/c", "share_of_atoms": 0.375, "formation_energy_eV_per_atom": -0.472, "structure_is_from": "OQMD"}, {"formula": "Ba5RhSb2", "space_group": "Pbam", "share_of_atoms": 0.333, "formation_energy_eV_per_atom": -0.945, "structure_is_by_analogy": true}, {"formula": "Ba3Au", "space_group": "P6_322", "share_of_atoms": 0.167, "formation_energy_eV_per_atom": -0.436, "structure_is_from": "our own calculations"}, {"formula": "Ba2Au", "space_group": "Fd-3m", "share_of_atoms": 0.125, "formation_energy_eV_per_atom": -0.562, "structure_is_from": "Alexandria"}], "energy_above_that_mixture_meV_per_atom": 70}, "structure": {"cell": {"a": 7.698, "b": 9.747, "c": 7.843, "beta": 90.17}, "sites": [["Ba", "2m", 0.2669, 0, 0.693], ["Ba", "2n", 0.2753, 0.5, 0.6649], ["Ba", "4o", 0.2124, 0.2238, 0.176], ["Rh", "1a", 0, 0, 0], ["Au", "2l", 0.5, 0.2453, 0.5], ["Sb", "1b", 0, 0.5, 0]], "relaxed_in": "r²SCAN", "before_relaxation": {"source": "a calculated one from the Alexandria database", "space_group": "P2/m", "cell": {"a": 7.697, "b": 9.828, "c": 7.888, "beta": 90.15}, "sites": [["Ba", "2m", 0.2586, 0, 0.6844], ["Ba", "2n", 0.2676, 0.5, 0.6591], ["Ba", "4o", 0.2209, 0.2254, 0.1695], ["Rh", "1a", 0, 0, 0], ["Au", "2l", 0.5, 0.2461, 0.5], ["Sb", "1b", 0, 0.5, 0]]}}, "notes_on_the_results": {"notes": ["Started from a learned potential's guess instead, DFT relaxes the crystal into another form, which isn't clearly lower.", "No moments survive from a start with parallel spins."]}, "run_times": {"relaxation_and_ground_state": ["The learned potential PET-MAD, first guess at the structure, which DFT may not use (12 atoms): 13 s on 4 vCPUs (AMD EPYC).", "r²SCAN single point, 4 runs (12 atoms): from 22 s (72 k-points, light settings) to 35 s (16 k-points, spin-polarised) on 4 vCPUs (AMD EPYC), summing to 1.7 min.", "r²SCAN single point, 2 runs (12 atoms, spin-polarised, light settings): 11 s (72 k-points) and 24 s (60 k-points) on 16 vCPUs (AMD EPYC).", "r²SCAN relaxation, 6 runs (12 atoms): from 11 s (36 k-points, 4 steps) to 23 s (72 k-points, 6 steps) on 16 vCPUs (AMD EPYC), summing to 2.0 min.", "r²SCAN single point with band energies (12 atoms, 72 k-points, bands at 138 k-points): 22 s on 16 vCPUs (AMD EPYC).", "r²SCAN single point with density of states (12 atoms, 36 k-points, 288-point k-mesh for the density of states): 13 s on 16 vCPUs (AMD EPYC).", "r²SCAN+SOC single point with density of states (12 atoms, 36 k-points, 288-point k-mesh for the density of states): 6.1 min on 16 vCPUs (AMD EPYC).", "Together these used 2.6 vCPU-hours."]}}